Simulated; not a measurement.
{"formula": "Rb4CdF6", "space_group": "R-3c", "property": "relaxed structure and formation energy", "method": {"name": "r²SCAN", "program": "dft", "known_error": "On oxides and halides in our tests, it missed measured formation enthalpies by 0.07 eV per atom and volumes by 1% on average. Its competing phases and elements may have used any of our builds. Put on one zero, their energies agreed within 0.13 meV per atom in nine of ten, but about one magnetic run in fifty ended in another state."}, "notes": ["A learned potential took the relaxation's first steps, and DFT finished it. No distortion of lower symmetry was looked for, except any that an order of spins or orbitals brings, so the crystal may be unstable against one.", "The hull is built from a list of measured and predicted phases of these elements, in the same method. Most of those were relaxed by a learned potential and then loosely by DFT, which in a few left the potential's cell as it was.", "A label such as Rb1 counts that element's sites, in the structure's order.", "The formation energy is relative to bcc Rb, hcp Cd and F₂ molecules.", "Our list of phases has no other structure of this formula, so none was compared.", "The gap of a halide in r²SCAN is typically 25 to 35% too narrow, by our tests."], "structure": {"cell": {"a": 10.659, "c": 13.401}, "sites": [["Rb", "6a", 0, 0, 0.25], ["Rb", "18e", 0.3647, 0, 0.25], ["Cd", "6b", 0, 0, 0], ["F", "36f", 0.0236, 0.1819, 0.4025]], "relaxed_in": "r²SCAN", "before_relaxation": {"source": "a calculated one from the Alexandria database", "space_group": "R-3c", "cell": {"a": 10.908, "c": 13.577}, "sites": [["Rb", "6a", 0, 0, 0.25], ["Rb", "18e", 0.3635, 0, 0.25], ["Cd", "6b", 0, 0, 0], ["F", "36f", 0.0251, 0.1816, 0.4017]]}}, "values": {"formation_energy_eV_per_atom": -2.801, "energy_above_hull_meV_per_atom": 1, "cohesive_energy_eV_per_atom": 3.65, "band_gap_eV": 5.43, "gap_is_direct": false, "least_direct_gap_eV": 5.49, "density_g_per_cm3": 4.29, "volume_Å3_per_atom": 19.98, "magnetic_order": "none", "dimensions_of_bonding": 3, "is_polar": false, "nearest_neighbours_Å": {"Cd–F": 2.25, "Rb–F": 2.74}, "neighbours": {"Rb1": "6 F at 2.74 Å [distorted RbF₆ trigonal prism]", "Rb2": "8 F (4 at 2.89, 2 at 2.92 and 2 at 3.01 Å)", "Cd": "6 F at 2.25 Å [CdF₆ octahedron]", "F": "1 Cd at 2.25 Å and 5 Rb at 2.74 to 3.01 Å"}, "shortest_distances_of_other_pairs_Å": {"Rb–Cd": 3.35, "Rb–Rb": 3.89}, "lowest_mixture_of_other_formulas": [{"formula": "Rb2CdF4", "space_group": "I4/mmm", "share_of_atoms": 0.636, "formation_energy_eV_per_atom": -2.763, "structure_is_by_analogy": true}, {"formula": "RbF", "space_group": "Fm-3m", "share_of_atoms": 0.364, "formation_energy_eV_per_atom": -2.87, "structure_is_from": "the Materials Project"}], "energy_above_that_mixture_meV_per_atom": 1}, "notes_on_the_results": {"notes": ["The relaxed crystal is itself among the listed phases, one from Alexandria.", "No moments survive from a start with parallel spins.", "The band gap is indirect, from the zone-boundary point k = (0, 0.5, 1) to Γ. The least direct gap lies at Γ. Here k is in the reciprocal axes of the conventional cell."]}, "run_times": {"relaxation_and_ground_state": ["The learned potential PET-MAD, first guess at the structure, which DFT may not use (22 atoms): 13 s on 4 vCPUs (Intel Xeon).", "r²SCAN single point, 2 runs (22 atoms): 8 s (3×3×3 k-mesh, spin-polarised) and 34 s (108 k-points) on 4 vCPUs (AMD EPYC).", "r²SCAN relaxation (22 atoms, 3×3×3 k-mesh, 5 steps): 19 s on 4 vCPUs (Intel Xeon Platinum 8488C).", "r²SCAN single point with band energies (22 atoms, 3×3×3 k-mesh, bands at 23 k-points): 24 s on 4 vCPUs (Intel Xeon Platinum 8375C).", "r²SCAN single point with band energies (22 atoms, 3×3×3 k-mesh, bands at 8 k-points): 15 s on 16 vCPUs (Intel Xeon).", "Together these used 11 vCPU-minutes."]}}